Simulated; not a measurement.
{"formula": "CdZn4Se5", "space_group": "R3m", "property": "relaxed structure and formation energy", "method": {"name": "r²SCAN", "program": "dft", "known_error": "On compounds other than oxides and halides in our tests, it missed measured formation enthalpies by 0.06 eV per atom and volumes by 1.6% on average. Its competing phases and elements may have used any of our builds. Put on one zero, their energies agreed within 0.13 meV per atom in nine of ten, but about one magnetic run in fifty ended in another state."}, "notes": ["A learned potential took the relaxation's first steps, and DFT finished it. No distortion of lower symmetry was looked for, except any that an order of spins or orbitals brings, so the crystal may be unstable against one.", "The hull is built from a list of measured and predicted phases of these elements, in the same method. Most of those were relaxed by a learned potential and then loosely by DFT, which in a few left the potential's cell as it was.", "A label such as Zn1 counts that element's sites, in the structure's order.", "The formation energy is relative to hcp Cd, hcp Zn and trigonal Se.", "The relaxed crystal is itself among the listed phases, one from the Materials Project.", "The gap in r²SCAN is typically 20 to 30% too narrow, by our tests."], "values": {"formation_energy_eV_per_atom": -0.817, "energy_above_hull_meV_per_atom": 17, "cohesive_energy_eV_per_atom": 2.78, "band_gap_eV": 1.4, "gap_is_direct": true, "least_direct_gap_eV": 1.4, "density_g_per_cm3": 5.35, "volume_Å3_per_atom": 23.88, "magnetic_order": "none", "dimensions_of_bonding": 3, "is_polar": true, "nearest_neighbours_Å": {"Zn–Se": 2.44, "Cd–Se": 2.59}, "neighbours": {"Cd": "4 Se (3 at 2.59 and 1 at 2.64 Å) [CdSe₄ tetrahedron, angles 103 to 115°]", "Zn1, Zn2, Zn3 and Zn4": "4 Se at 2.44 to 2.48 Å [ZnSe₄ tetrahedron]", "Se1": "3 Zn at 2.48 Å and 1 Cd at 2.64 Å", "Se2, Se3 and Se5": "4 Zn at 2.45 to 2.48 Å", "Se4": "1 Zn at 2.44 Å and 3 Cd at 2.59 Å"}, "shortest_distances_of_other_pairs_Å": {"Zn–Zn": 4.0}, "lowest_mixture_of_other_formulas": [{"formula": "ZnSe", "space_group": "F-43m", "share_of_atoms": 0.8, "formation_energy_eV_per_atom": -0.851, "structure_is_from": "the Materials Project"}, {"formula": "CdSe", "space_group": "P6_3mc", "share_of_atoms": 0.2, "formation_energy_eV_per_atom": -0.765, "structure_is_from": "the Materials Project"}], "energy_above_that_mixture_meV_per_atom": 17}, "measured": ["Measured on Cd0.2Zn0.8Se (alloy, zincblende, F-43m): band gap 2.37 eV (film, 300 K, spectroscopic ellipsometry)."], "structure": {"cell": {"a": 4.061, "c": 50.14}, "sites": [["Cd", "3a", 0, 0, 0], ["Zn", "3a", 0, 0, 0.1979], ["Zn", "3a", 0, 0, 0.4018], ["Zn", "3a", 0, 0, 0.5958], ["Zn", "3a", 0, 0, 0.7998], ["Se", "3a", 0, 0, 0.0526], ["Se", "3a", 0, 0, 0.2468], ["Se", "3a", 0, 0, 0.4507], ["Se", "3a", 0, 0, 0.6445], ["Se", "3a", 0, 0, 0.8487]], "relaxed_in": "r²SCAN", "before_relaxation": {"source": "a calculated one from the Alexandria database", "space_group": "R3m", "cell": {"a": 4.117, "c": 50.66}, "sites": [["Cd", "3a", 0, 0, 0], ["Zn", "3a", 0, 0, 0.1979], ["Zn", "3a", 0, 0, 0.4019], ["Zn", "3a", 0, 0, 0.5958], ["Zn", "3a", 0, 0, 0.7999], ["Se", "3a", 0, 0, 0.0527], ["Se", "3a", 0, 0, 0.2469], ["Se", "3a", 0, 0, 0.4509], ["Se", "3a", 0, 0, 0.6447], ["Se", "3a", 0, 0, 0.8489]]}}, "notes_on_the_results": {"notes": ["Through its 4 Se, Cd shares corners with 6 Cd (Cd–Se–Cd 103°) and 6 Zn. Through their 4 Se, Zn1 and Zn4 each share corners with 12 Zn (Zn–Se–Zn 109 to 110°). Through their 4 Se, Zn2 and Zn3 each share corners with 3 Cd and 9 Zn (Zn–Se–Zn 109 to 110°).", "Another structure of this formula, one from the Materials Project in space group I-4m2, lies 8 meV per atom below the crystal. That structure has a formation energy of −0.825 eV per atom and 23.9 Å³ per atom, and is listed with 10 atoms in its primitive cell. On its own mesh of k-points, that structure's gap is 1.6 eV in r²SCAN.", "No moments survive from a start with parallel spins.", "The band gap is direct, at Γ."]}, "run_times": {"relaxation_and_ground_state": ["The learned potential PET-MAD, first guess at the structure, which DFT may not use (10 atoms): 13 s on 4 vCPUs (AMD EPYC).", "r²SCAN single point, 2 runs (10 atoms): 14 s (196 k-points) and 15 s (49 k-points, spin-polarised) on 4 vCPUs (AMD EPYC).", "r²SCAN relaxation (10 atoms, 49 k-points, 4 steps): 14 s on 4 vCPUs (AMD EPYC).", "r²SCAN single point with band energies, 2 runs (10 atoms, 49 k-points): 7 s (bands at 3 k-points) and 14 s (bands at 28 k-points) on 4 vCPUs (AMD EPYC).", "Together these used 5.1 vCPU-minutes."]}}